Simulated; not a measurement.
{"formula": "Nb5Si3", "space_group": "P6_3/mcm", "property": "dilute substitutional solute", "of": {"solute": "Sb"}, "method": {"name": "r²SCAN supercell, relaxed in a fixed cell and corrected for its strain", "program": "dft", "known_error": "In pure non-magnetic metals, plain r²SCAN missed 22 measured heats of solution by 0.13 eV on average and up to 0.5, 32 changes of volume by 0.6 Å³ and up to 3.8, with transition metals' the worst, and 18 bindings with a vacancy by 0.07 eV and up to 0.2, and all three heats at saturation were 0.3 to 0.7 eV too high; no compound was checked."}, "notes": ["One atom of Sb took the place of one of Si or Nb in a supercell of 96 atoms that repeats every 10.5 Å, and the atoms were relaxed in the fixed cell. Each of three unlike sites was calculated.", "An element's sites are numbered in the order in which the structure lists them.", "The remaining notes are on the crystal's structure and ground state.", "A real form can lie above another if it is made at high pressure or temperature. DFT can also misrank two forms, as r²SCAN puts rutile above anatase, and hcp Co above bcc."], "caution": "Some of these results are doubtful; see the notes after them.", "values": {"replaces": "Si", "heat_of_solution_from_its_element_eV": 0.05, "chemical_potential_of_the_replaced_atom_for_that_heat_from_its_element_eV": -1.37, "heat_of_solution_at_saturation_eV": 0.84, "change_of_volume_Å3_per_solute_atom": 8.8}, "structure": {"cell": {"a": 7.557, "c": 5.25}, "sites": [["Nb", "4d", "1/3", "2/3", 0], ["Nb", "6g", 0.2506, 0, 0.25], ["Si", "6g", 0.607, 0, 0.25]], "relaxed_in": "r²SCAN", "starting_structure": "a calculated one from the Materials Project"}, "ground_state": {"method": "r²SCAN", "program": "dft", "energy_above_hull_meV_per_atom": 107, "magnetic_order": "none"}, "notes_on_the_results": {"notes": ["Its heat of solution on Si is 0.05 eV, counted from rhombohedral Sb (space group R-3m). By these energies the host lies above a mixture of other phases, and so can't grow in equilibrium. The conditions that those would set stand in for its growth, with a chemical potential, counted from the element at 0 K, of −1.37 eV for Si. The heat would be 2.34 eV on Nb2 and 3.34 eV on Nb1. At saturation the heat on Si is 0.84 eV, with chemical potentials, counted from the elements at 0 K, of −0.79 eV for Sb and −1.37 eV for Si, in equilibrium with solid Nb₃Si₂ from the Materials Project, solid Nb₂Si (structure by analogy) and solid Nb₅Si₂Sb from Alexandria. That heat depends on how stable solid Nb₂Si and solid Nb₅Si₂Sb really are, for which only a predicted structure was used. The higher the heat at saturation, the less dissolves. The host lies 46 meV per atom above its competing phases of other formulas, and is taken as level with them for the chemical potentials, which is a convention: setting them by the host and some of those phases could move a heat by many times that much.", "With the Sb on Si, relaxing moves the nearest atoms: 9 Nb by 0.06 to 0.27 Å outwards; 2 Si by 0.02 Å outwards on average. The Sb ends 0.07 Å off the site, and as nearest neighbours has 9 Nb at 2.72 to 3.07 Å and 2 Si at 3.11 to 3.18 Å. By the cell's stress and the host's bulk modulus, each atom of Sb would swell the crystal by 8.8 Å³, or 54% of a mean atom's volume. For the fixed cell's strain, 0.02 eV has been taken off its energy there. The solute is set against the supercell relaxed without it, which lies 0.08 eV under the undistorted crystal. This state has no moments, and no run started with one on the solute.", "On Nb2 the Sb would change the volume by +5.6 Å³, ends 0.58 Å off the site, and has 4 Si at 2.73 to 3.26 Å and 6 Nb at 2.87 to 3.08 Å. On Nb1 it would change the volume by +3.8 Å³, and has 2 Nb at 2.58 Å and 6 Si at 2.80 Å.", "No site between the atoms was calculated. Each cell was relaxed again after the Sb had been pushed 0.3 Å off its place, so that no symmetry could hold it. That lowered the cell's energy by 0.06 eV for the lone Sb on Si, and the results above are for that form. A lower form may still have been missed. Zero-point motion and the entropy of vibrations are left out.", "The remaining notes are on the crystal's structure and ground state.", "The crystal lies 107 meV per atom above another structure of this formula, a measured one (COD 1528784) in space group I4/mcm."]}, "run_times": {"this_property": ["Choice of a supercell: 2 s on 16 vCPUs (AMD EPYC).", "r²SCAN single point, 15 runs: from 11 s (16 atoms, 900 k-points) to 8.1 min (96 atoms, 150 k-points) on 16 vCPUs, summing to 44 min.", "r²SCAN relaxation in a fixed cell, 10 runs (96 atoms, 12 k-points): from 54 s (5 steps) to 3.5 min (14 steps) on 16 vCPUs (AMD EPYC), summing to 17 min.", "Together these used 16 vCPU-hours.", "Its runs, timed or not, include those on the perfect crystal, but not any shared ones behind its elements' energies and its competing phases."]}}